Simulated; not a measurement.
{"formula": "Ba2UVO6", "space_group": "R-3m", "property": "magnetic ordering temperature, exchange couplings and magnons", "method": {"name": "r²SCAN+U (U = 1 eV on uranium and 1 eV on V) fit to collinear orders' energies, with a classical Monte Carlo", "program": "The DFT code and UppASD 6.0.2", "known_error": "On oxides and fluorides with a U it was mostly too low, and came within a quarter of the measured ordering temperature for 7 of 9 in our first test but only 1 of 11 in a second, where it gave 0.1 to 2 times the measured one, and it was far too high for a ferromagnetic iodide."}, "notes": ["These values belong to the calculated collinear order, which may well not be the real one, and another order would have others.", "The couplings are from the energies of collinear orders, with the relaxed crystal held. 15 runs were made, in cells of up to 20 atoms. The k-meshes have 64 to 125 points.", "The Curie–Weiss temperature is much rougher than an ordering temperature, and can have the wrong sign where couplings compete.", "With a U the couplings and magnons may still be too strong. Classical spins order too low, which can hide that in the temperature.", "The remaining notes are on the crystal's structure and ground state.", "The ground state's moments on uranium are the spins alone, without the orbital moments that spin–orbit coupling brings. The real moments on uranium, and their order, may be quite different, or they may vanish.", "In our tests on oxides, the gap in r²SCAN with a U missed measured ones by 0.5 eV on average, and was about as often too wide as too narrow.", "r²SCAN+U can choose the wrong magnetic order, or give one to a crystal that really has none.", "With a U, an order of the d orbitals can distort a crystal far more than it really does."], "caution": "The crystal's structure or ground state is in some doubt; see the notes after the results.", "structure": {"cell": {"a": 5.905, "c": 14.566}, "sites": [["Ba", "6c", 0, 0, 0.249], ["U", "3a", 0, 0, 0], ["V", "3b", 0, 0, 0.5], ["O", "18h", 0.162, 0.838, 0.5811]], "relaxed_in": "r²SCAN+U (U = 1 eV on uranium and 1 eV on V)", "starting_structure": "a calculated one from the Alexandria database"}, "values": {"curie_temperature_K": null}, "ground_state": {"method": "r²SCAN+U", "program": "dft", "energy_above_hull_meV_per_atom": 0, "magnetic_order": "ferromagnetic", "kind_of_order_is_decided_in_this_method": false}, "notes_on_the_results": {"notes": ["Because of the f moments of U, none of the figures below is given as a value.", "They are fitted to E = −Σ J e·e over pairs of unit vectors, so a positive J favours parallel spins. There are 8 couplings, out to 8.4 Å, which take in those of longer bonds. Of the couplings, 1 is too small to tell from none, and taken as none. The fit has no separate term for one bond within that reach, at 7.28 Å, so its coupling is either missing or taken in by others. The fit misses the energies by 0.01 meV per spin, where those energies span 3.6 meV per spin. The spins are U 1.0 and V 2.0 μB, by the orders' net moments. Spin–orbit coupling is left out, and the functional describes the f moments of U badly, so what follows may be far from the truth. One of the orders lies 0.23 meV per spin below the calculated order.", "The chief couplings in meV, each with the first atom's number of such neighbours: U–V +0.54 (6 at 4.19 Å), +0.03 (6 at 7.24 Å); V–V −0.04 (6 at 5.90 Å), −0.67 (6 at 5.93 Å), +0.12 (6 at 8.37 Å); U–U −0.01 (6 at 5.93 Å), −0.09 (6 at 8.37 Å).", "All of one atom's couplings add up to: U +2.86, V −0.11 meV.", "Cooled in UppASD, the model ends in a spiral with a period of about 13 Å, 0.60 meV per spin below this order. That gain is 46.4% of the cooled state's energy. In that state the U–V pairs at 4.19 Å that are parallel in this order have a mean cosine of +0.38, and the V–V pairs at 5.93 Å that are parallel in this order have a mean cosine of −0.71.", "In a classical Monte Carlo (UppASD) the cooled state orders at 4.8 K, against 12 K in mean field. That state isn't the collinear order that was calculated. The Curie–Weiss temperature is −0.77 K for these classical spins.", "With the same couplings, quantum spins that all had one S would have mean-field and Curie–Weiss temperatures (S + 1)/S times as large as these classical ones. But the model's moments differ in size, and if the real spins do too, no such factor holds.", "The remaining notes are on the crystal's structure and ground state.", "The crystal's structure is within 0.1 Å of space group Fm-3m.", "The crystal's relaxation began in space group Fm-3m with 10 atoms in the primitive cell, and didn't keep that symmetry.", "The lowest calculated mixture of competing phases rests on the fitted energy of V, with which that metal's compounds are usually off by 0.1 eV for each of its atoms, and seldom by over 0.3. Alloys and other metal-rich compounds of V are left out in r²SCAN+U, and one of them might lower the mixture.", "The magnetic order is undecided, since the lowest states are too close to rank with confidence.", "The gap depends on the order: in r²SCAN+U and on the same k-points, another state, with opposed spins and no net moment, has a gap that is 0.38 eV wider."]}, "run_times": {"this_property": ["r²SCAN+U single point, 9 runs (20 atoms, spin-polarised): from 18 s to 73 s (both of those: 64 k-points) on 16 vCPUs, summing to 6.0 min.", "r²SCAN+U single point, 6 runs (spin-polarised): from 36 s (10 atoms, 5×5×5 k-mesh) to 73 s (20 atoms, 64 k-points) on 4 vCPUs (Intel Xeon), summing to 4.8 min.", "UppASD, classical Heisenberg Monte Carlo temperature scan with the model's ground state (2 spins and 27 couplings per cell, supercells of some thousands of spins): 61 s on 16 vCPUs (AMD EPYC).", "Together these used 2.2 vCPU-hours."]}}